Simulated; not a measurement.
{"formula": "PdPS", "space_group": "Pbcn", "property": "effective masses", "method": {"name": "r²SCAN+rVV10 without spin–orbit coupling or phonons, as the bare bands' conductivity masses, averaged over each edge's carriers at 300 K", "program": "The DFT code and BoltzTraP2 26.3.1"}, "notes": ["The layers lie in the bc plane.", "A carrier's mass is the harmonic mean over directions.", "The distance to the next band is the least at one k-point, among the states within 0.1 eV of the edge.", "Coordinates of k are in the reciprocal axes of the conventional cell."], "caution": "Some of these results are doubtful; see the notes after them.", "structure": {"cell": {"a": 13.397, "b": 5.686, "c": 5.705}, "sites": [["Pd", "8d", 0.1128, 0.2468, 0.1588], ["P", "8d", 0.0815, 0.1305, 0.7811], ["S", "8d", 0.1525, 0.364, 0.5455]], "relaxed_in": "r²SCAN+rVV10", "starting_structure": "a calculated one from the Materials Project"}, "values": {"electron_mass_mₑ": 0.81, "electron_masses_by_direction_mₑ": {"along c": 0.47, "along b": 0.77, "along a": 4.4}, "electron_mass_within_layers_mₑ": 0.58, "electron_density_of_states_mass_mₑ": 2.5, "effective_density_of_conduction_states_at_300_K_per_cm3": 1e+20, "conduction_bottom_at": "near k = (0.44, 0.5, 0.43)", "distance_to_the_next_conduction_band_eV": 0.0, "hole_mass_mₑ": 2.0, "hole_masses_by_direction_mₑ": {"along a": 0.98, "along b": 4.5, "along c": 4.5}, "hole_mass_within_layers_mₑ": 4.5, "hole_density_of_states_mass_mₑ": 7.0, "effective_density_of_valence_states_at_300_K_per_cm3": 4.7e+20, "valence_top_at": "near k = (0, 0.23, 0.17)", "distance_to_the_next_valence_band_eV": 0.0}, "ground_state": {"method": "r²SCAN+rVV10", "program": "dft", "energy_above_hull_meV_per_atom": 0, "magnetic_order": "none"}, "notes_on_the_results": {"notes": ["Two bands meet at the conduction bottom.", "The gap of these bands, 1.03 eV, is well under HSE06's with spin–orbit coupling, 1.80, so their edges may be other states than the real ones, or have other shapes.", "The remaining notes are on the crystal's structure and ground state.", "Learned potentials relaxed some other structures of this formula and put them higher, and DFT didn't calculate them, so one may still be lower.", "At its size, the gap in r²SCAN+rVV10 is typically 20 to 40% too narrow, by our tests, and can be under half the real one."], "on_the_method": {"known_error": "These bands' gap is far from HSE06's, which our tests don't cover, and a light band's mass can then be off by a factor of two or more."}}, "run_times": {"this_property": ["r²SCAN+rVV10 single point with band energies, 6 runs (24 atoms, 24 k-points): from 9 s (bands at 36 k-points) to 44 s (bands at 238 k-points) on 16 vCPUs (AMD EPYC), summing to 3.2 min.", "r²SCAN+rVV10 single point with band energies (24 atoms, 24 k-points, bands at 2 k-points): 12 s on 4 vCPUs (AMD EPYC).", "BoltzTraP2, band interpolation and Boltzmann transport (24 atoms, 14 bands, 726 irreducible k-points): 24 s on 4 vCPUs (AMD EPYC).", "Together these used 53 vCPU-minutes."]}}